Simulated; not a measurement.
{"formula": "Ta3Nb4Ru", "space_group": "P4/mmm", "property": "plasma frequency and Fermi velocity", "method": {"name": "r²SCAN", "program": "The DFT code and BoltzTraP2 26.3.1", "known_error": "In our tests on 28 metals, its plasma frequencies missed the measured ones by 13% in the median and were mostly too high, most of all in the magnets Fe and FeSn, at 1.7 and 2.6 times the measured."}, "notes": ["BoltzTraP2 interpolated the bands from 360 irreducible k-points. The sums over the Fermi surface are at 300 K, without spin–orbit coupling. The plasma frequency is Drude's, unscreened. All electrons are taken to have one mean free path λ, which isn't calculated. Correlations that make electrons heavier are left out."], "structure": {"cell": {"a": 3.249, "c": 13.177}, "sites": [["Ta", "1a", 0, 0, 0], ["Ta", "2g", 0, 0, 0.2535], ["Nb", "2h", 0.5, 0.5, 0.1288], ["Nb", "2h", 0.5, 0.5, 0.3815], ["Ru", "1b", 0, 0, 0.5]], "relaxed_in": "r²SCAN", "starting_structure": "a calculated one from the Alexandria database"}, "values": {"plasma_frequency_eV": 6.29, "rms_fermi_velocity_1e5_m_per_s": 5.35, "resistivity_times_mean_free_path_1e-16_ohm_m2": 7.13, "lowest_plasma_frequency_eV": 4.21, "highest_plasma_frequency_eV": 7.11, "resistivity_times_mean_free_path_along_best_axis_1e-16_ohm_m2": 5.54, "resistivity_times_mean_free_path_along_worst_axis_1e-16_ohm_m2": 16.7}, "ground_state": {"method": "r²SCAN", "program": "dft", "energy_above_hull_meV_per_atom": 58, "magnetic_order": "none"}, "notes_on_the_results": {"notes": ["The plasma frequency is 7.11 eV in the ab plane and 4.21 along c, with a root mean square of 6.29. On their own k-mesh, these sums have 0.92 states per eV and atom at the Fermi level.", "The resistivity times λ is 5.54 × 10⁻¹⁶ Ω m² in the ab plane and 16.7 along c, with a harmonic mean of 7.13."]}, "run_times": {"this_property": ["r²SCAN single point with band energies, 2 runs (8 atoms, 288 k-points): 16 s (bands at 70 k-points) and 22 s (bands at 156 k-points) on 4 vCPUs (AMD EPYC).", "r²SCAN single point with band energies, 3 runs (8 atoms, 288 k-points): from 11 s (bands at 360 k-points) to 18 s (bands at 320 k-points) on 16 vCPUs (AMD EPYC), summing to 41 s.", "BoltzTraP2, band interpolation and Boltzmann transport, 3 runs (8 atoms, 10 bands): from 6 s (70 irreducible k-points) to 9 s (156 irreducible k-points) on 4 vCPUs (AMD EPYC), summing to 23 s.", "Together these used 15 vCPU-minutes."]}}